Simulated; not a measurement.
{"formula": "Ba6Ag2AuO", "space_group": "P2_1/c", "property": "Bader charges", "method": {"name": "r²SCAN, with Bader's analysis of the density", "program": "our DFT code", "known_error": "In our tests on over 100 crystals, our DFT code's and VASP's mean charges of an element differed by 0.01 e in the median, and by about 0.3 e at most, in perchlorates, where our DFT code's match a calculation with all the electrons."}, "notes": ["A Bader charge is not an oxidation state: in a salt it's usually smaller, and in an alloy it also counts how the atoms share the space.", "Our own script averages the atoms' charges, and gives any maximum of the density on a bond between two like atoms of a non-metal or metalloid to those atoms.", "Electrons between the atoms, as in an electride, count as an atom's unless the density has a maximum there.", "The values leave out spin–orbit coupling."], "values": {"mean_charges_e": {"Ba": 1.04, "Ag": -1.64, "Au": -1.47, "O": -1.51}, "mean_basin_volumes_Å3": {"Ba": 35.3, "Ag": 51.1, "Au": 43.2, "O": 18.6}}, "structure": {"cell": {"a": 7.804, "b": 8.502, "c": 13.665, "beta": 124}, "sites": [["Ba", "4e", 0.1417, 0.1683, 0.4418], ["Ba", "4e", 0.2828, 0.7011, 0.4424], ["Ba", "4e", 0.3875, 0.0289, 0.2712], ["Ag", "4e", 0.2062, 0.1003, 0.749], ["Au", "2a", 0, 0, 0], ["O", "2d", 0.5, 0, 0.5]], "relaxed_in": "r²SCAN", "starting_structure": "a calculated one from the Alexandria database"}, "ground_state": {"method": "r²SCAN", "program": "our DFT code", "energy_above_hull_meV_per_atom": 61, "magnetic_order": "none"}, "run_times": {"this_property": ["Our DFT code, r²SCAN single point with Bader charges (20 atoms, 120 k-points): 30 s on 16 vCPUs (AMD EPYC)."]}}